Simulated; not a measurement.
{"formula": "MnCo3", "space_group": "P4/mmm", "property": "magnetocrystalline anisotropy and orbital moments", "method": {"name": "r²SCAN with spin–orbit coupling, in the projected form, by second variation, summed by tetrahedra", "program": "dft", "known_error": "On 20 ferromagnetic metals in our tests, given their measured structures and orders, it had the measured easy direction for 16 and the anisotropy constant within a factor of two for 10, but another order can reverse its sign. r²SCAN has no unique form for spins that can tilt. On 60 random magnets with small cells, in the DFT code but with smearing, older PAW data and coarser k-meshes, the spin–orbit part in its multicollinear form, which we trust less, differed from the projected form's by a median of 21%, and had the other sign for 6. In the projected form, second variation came within 10% of self-consistent runs for 56 of the 58 of those that had both."}, "notes": ["These values belong to the calculated collinear order, which may well not be the real one, and another order would have others.", "Spin–orbit coupling is added to the collinear state by second variation. In r²SCAN the spin moments within atomic spheres are Mn 3.46, Co1 2.16, Co2 1.97 μB. The magnetic atoms are taken to be those of Mn, Co1 and Co2.", "The anisotropy is for 0 K, and includes the dipolar energy. We haven't tested the orbital moments against measurements.", "An element's sites are numbered as they come in the structure.", "The remaining notes are on the crystal's structure and ground state.", "r²SCAN puts the magnetic metals Cr, Fe and Co too low in energy beside many of their compounds, so one that has been made can seem unstable, most of all where that element is among its competing phases.", "r²SCAN can give a metal moments that are too large, or that the real one lacks, and can choose the wrong order."], "structure": {"cell": {"a": 2.833, "c": 5.775}, "sites": [["Mn", "1a", 0, 0, 0], ["Co", "1b", 0, 0, 0.5], ["Co", "2h", 0.5, 0.5, 0.2647]], "relaxed_in": "r²SCAN", "starting_structure": "a calculated one from the Alexandria database"}, "values": {"anisotropy_constant_MJ_per_m3": -1.14, "anisotropy_energy_meV_per_magnetic_atom": -0.083, "easy_plane_at_right_angles_to": "c", "direction_is_clear_of_the_k_point_error": true, "field_that_turns_it_out_of_the_plane_T": 1.2, "spin_magnetisation_T": 2.31, "orbital_moments_μB": {"spins along c": {"Mn": 0.013, "Co1": 0.079, "Co2": 0.067}, "spins along a": {"Mn": 0.016, "Co1": 0.08, "Co2": 0.068}}}, "measured": ["Measured on Co0.75Mn0.25 (alloy, Fm-3m): saturation moment per atom 0.5 μB (magnetisation)."], "ground_state": {"method": "r²SCAN", "program": "dft", "energy_above_hull_meV_per_atom": 3, "magnetic_order": "ferromagnetic"}, "notes_on_the_results": {"notes": ["The spins lie in the plane at right angles to c. Along c they cost 0.083 meV per magnetic atom more, so K = −1.14 MJ/m³, to within about 0.07 from the k-points and how they are summed.", "In meV per magnetic atom, the energy along a less that along c is made of −0.071 from spin–orbit coupling in second variation with smearing, −0.010 from removing the smearing and −0.002 from the dipolar fields between the atoms (without a sample's shape). Half the change in each element's spin–orbit energy is Mn −0.017, Co −0.054. That splits what two elements cause together equally between them, and would add up to the first part if second order were exact.", "Orbital moments are means over a site's atoms, projected on orthogonalised (Löwdin) atomic orbitals, in second variation, and positive where parallel to the atom's spin.", "As a magnet it has no easy axis, and so no magnetic hardness.", "The dipolar part is summed over the spin density of the run without spin–orbit coupling. It leaves out each atom's field on itself, taking an atom to be all the points that lie nearest to it.", "In its projected form, r²SCAN sees the spin density only along the direction that is being tested, so a tilt of the spins away from that direction has no exchange field.", "The finest k-mesh has 31,941 points. The directions' energies are summed on it by tetrahedra, which have no smearing but converge more slowly with the k-mesh. The density, the spin and orbital moments and the elements' shares have a Gaussian smearing of 0.1 eV. The PAW data and the cutoff, of 561 eV, are the defaults of the DFT code."]}, "run_times": {"this_property": ["r²SCAN single point (4 atoms, 1,183 k-points, spin-polarised): 14 s on 4 vCPUs (Intel Xeon).", "NumPy and SciPy, dipolar sum over the spin density: 2 s on 4 vCPUs (Intel Xeon).", "r²SCAN single point with force-theorem magnetic anisotropy, continued from the converged state, 2 runs (4 atoms, 1,183 k-points, spin-polarised): 1.8 min (9,464-point k-mesh for the non-self-consistent bands) and 3.9 min (31,941-point k-mesh for the non-self-consistent bands) on 4 vCPUs (Intel Xeon).", "Together these used 24 vCPU-minutes."]}}